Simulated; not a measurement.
{"step": "MoO(NH)Cl3* → MoOCl3* + NH*", "face": "β-Mo₂N(001)", "about": "Part of a network of reactions for the thermal atomic layer deposition of Mo2N on itself. The slab was cut from the crystal at rev-vdW-DF2's lattice (a = 4.244, c = 7.987 Å), and is 10.3 Å thick, with its lowest 67% of atoms held and Mo and N outermost. In rev-vdW-DF2 it had the lowest surface energy of 12 endings with the film's own formula, of 8 low-index faces that aren't polar, each in its smallest cell. In rev-vdW-DF2's tests of this slab with Cl, CO and an adatom, a finer k-mesh than the energies' moved an energy of adsorption by up to 0.03 eV (1.3%), a wider cell (where the site was the same) by 0.01 eV (0.4%), and more held layers by 0.01 eV (0.6%), where the percentages are of those energies' mean size. In rev-vdW-DF2 3.5% of the bulk crystal's phonon modes are imaginary, down to 125i cm⁻¹, so it may distort, though this slab didn't. By that functional's static energies this ending would take up more N wherever the film is stable, so a lone fragment here binds to a face that would probably be partly covered. Vibrations are taken on a rigid slab, so by the reduced mass the stretch of a bond to one of its N, other than H's, can be a quarter or more too low. The film is taken to be this form of the crystal, though it may grow in another, or be amorphous.", "method": "Plane-wave PAW DFT in our DFT code. rev-vdW-DF2 made the structures and vibrations, from starts that learned potentials proposed, and r²SCAN+rVV10, optB88-vdW and RPBE are single points on those structures. optB88-vdW is close kin to rev-vdW-DF2, so their agreement shows little, and RPBE has no dispersion, so it binds large fragments too weakly. A star marks what is adsorbed. Each fragment is alone in its cell on a clean face, where a film that grows is crowded and rough. Energies are electronic, with no zero-point energy unless they say so. The slab is Mo72N36, with its lowest 72 atoms held, in a cell of 1.08 nm² by 27.5 Å, with a dipole correction. Its k-mesh is 2×2 shifted for structures and 3×3 shifted for energies, which are extrapolated from a Gaussian smearing of 0.2 eV. Each energy had a search for lower electronic states. rev-vdW-DF2's also tested for a magnet, and the other methods have spin only where it found one. Wavenumbers are with the slab held still, so by the reduced mass the stretch of a bond to one of its atoms is too low, by up to about half where that atom is much the lighter. Reactants and products are each at their lowest found, and apart, from runs that aren't among those timed here. For a metal complex that any cycle doses, a whole silane, H2, O2, O3 and N2O, that is only among the forms in which it lands from the gas. Atoms count as bonded within 1.22 times the sum of their covalent radii plus 0.1 Å, and hollows of different stacking aren't told apart.", "search": "The learned potential PET-MAD began 18 scans and 40 guesses with the bonds half made, and refined the lowest, which it also tried at 24 other places. Another learned potential climbed from 32 copies of the lowest tops. DFT tried 4 of the lowest paths, and a lower one may exist. Moves between sites and conformers are taken to be faster than the step. One calculator jumped between all these structures, which is the likely cause of any warning on its trajectory's energy.", "known_errors": ["Against 15 barriers of small molecules on Ru, Rh, Ir and NiAl, derived from measurements (three are those of functionals that match molecular beams, one of them RPBE), the mean absolute error was 0.41 eV (46% of the mean size) in rev-vdW-DF2, 0.50 (55%) in r²SCAN+rVV10, 0.35 (39%) in optB88-vdW and 0.16 (18%) in RPBE. On average rev-vdW-DF2 put the 7 from the gas 0.56 eV (77%) too low, the 5 splittings on the surface 0.29 eV (31%) too low and the 3 recombinations 0.28 eV (22%) too high. In rev-vdW-DF2, 29 differences between them of over 0.2 eV (0.87 on average) were 58% off, and 86% had the right sign. So rev-vdW-DF2 missed our pass mark (0.2 eV and 25%, with differences under 50% off and 85% right in sign). RPBE met it. Trends between faces are barely tested. No measured case had a halogen, a precursor or a large ligand, or was on Mo or a silicide.", "In all 26 whole reactions that were checked against tabulated enthalpies (of metal halides, carbonyls and RuO₄), all four methods put the way from the gaseous precursor to the film too far uphill, by a mean 1.6 to 1.9 eV a molecule (47% to 57% of the mean size). Their spread doesn't show this error, and how it's shared among the steps is unknown.", "A random 162 steps were searched again on PET-MAD alone, about three times as hard and from another seed. In rev-vdW-DF2 its top was over 0.1 eV lower (about 14% of a typical barrier) in 24, and that much higher in 11. Only 10 of the lower ones were converged saddles that lead to the products, and those were at most 0.5 eV lower.", "As a test of the program alone, VASP made r²SCAN+rVV10 single points on the same structures for 1099 steps of smaller fragments without spin. Its barriers differed from our DFT code's by a mean 0.004 eV (0.6% of their mean size), and by at most 0.03."], "outcome": "The top is a saddle that was converged on DFT's forces, with a negative curvature along its mode. DFT relaxations from its two sides gave the structures before and after it. Those could stop at 0.05 eV/Å, so either may be a shelf and no true minimum.", "top_above_the_reactants_eV": {"rev-vdW-DF2": 1.08, "r²SCAN+rVV10": 1.19, "optB88-vdW": 1.04, "RPBE": 1.04, "range": "0.15 eV, 14% of their mean size (0.15 eV without RPBE)"}, "reaction_energy_eV": {"rev-vdW-DF2": -0.74, "r²SCAN+rVV10": -0.61, "optB88-vdW": -0.7, "RPBE": -0.4, "range": "0.34 eV, 56% of their mean size (0.13 eV without RPBE)", "signs": "agree"}, "rates": {"about": "By transition-state theory, at kT/h over the highest in free energy of the top and the two sides, with no tunnelling, diffusion or count of equivalent paths. Where two fragments meet, a constant is per site, and is to be multiplied by both coverages. The adsorbate's atoms vibrate harmonically on a rigid slab, with imaginary modes and those under 50 cm⁻¹ raised to that, which understates the entropy of what is loosely bound.", "°C": [200, 300, 400], "forward": {"rev-vdW-DF2_zero_point_change_to_the_top_eV": -0.04, "rev-vdW-DF2_prefactor_over_the_top_at_300_°C_per_s": "9.6e+12", "log10_rate_constant_per_s": {"rev-vdW-DF2": [1.9, 3.9, 5.3], "r²SCAN+rVV10": [0.7, 2.9, 4.5], "optB88-vdW": [2.3, 4.2, 5.5], "RPBE": [2.3, 4.2, 5.6], "range": [1.6, 1.3, 1.1], "range_without_RPBE": [1.6, 1.3, 1.0]}}, "backward": {"rev-vdW-DF2_zero_point_change_to_the_top_eV": -0.03, "rev-vdW-DF2_prefactor_over_the_top_at_300_°C_per_s": "1.5e+13", "log10_rate_constant_per_s": {"rev-vdW-DF2": [-6.0, -2.6, -0.2], "r²SCAN+rVV10": [-5.7, -2.4, 0.0], "optB88-vdW": [-5.2, -1.9, 0.4], "RPBE": [-1.9, 0.8, 2.6], "range": [4.1, 3.4, 2.8], "range_without_RPBE": [0.8, 0.7, 0.6]}}}, "in_rev-vdW-DF2": {"apart": {"MoO(NH)Cl3*": "Mo to 4 Mo; Cl to 1 Mo (×2); N to 1 Mo; O to 1 Mo", "MoOCl3*": "Mo to 4 Mo; Cl to 1 Mo (×3); O to 1 Mo", "NH*": "N to 4 Mo"}, "along_the_path": {"before": {"eV_against_the_top_on_the_structures_mesh": -0.61, "parting_Mo1–N5_Å": 1.89, "bonded": "Mo to 4 Mo; Cl to 1 Mo (×2); N to 1 Mo; O to 1 Mo"}, "top": {"eV_against_the_top_on_the_structures_mesh": 0.0, "parting_Mo1–N5_Å": 3.07, "bonded": "Mo to 4 Mo; Cl to 1 Mo (×2); N to 1 Mo; O to 1 Mo"}, "after": {"eV_against_the_top_on_the_structures_mesh": -1.15, "parting_Mo1–N5_Å": 4.36, "bonded": "Mo to 4 Mo; Cl to 1 Mo (×2); N to 4 Mo; O to 1 Mo"}}, "at_the_top": {"bonds_to_the_slab_Å": {"Mo1–Mo(s)": [2.9, 2.92, 2.94, 2.95], "Cl2–Mo(s)": [2.43], "Cl3–Mo(s)": [2.43], "N5–Mo(s)": [1.78], "O7–Mo(s)": [2.04]}, "own_bonds_Å": {"Mo1–Cl2": 2.45, "Mo1–Cl3": 2.44, "Mo1–Cl4": 2.35, "N5–H6": 1.02, "Mo1–O7": 1.79}, "bader_charge_e": -1.73, "bader_charges_e": {"Mo1": 1.42, "Cl2": -0.53, "Cl3": -0.53, "Cl4": -0.53, "N5": -1.09, "H6": 0.42, "O7": -0.89}, "work_function_eV": {"clean": 4.15, "with_it": 4.98}, "d_band_centre_of_the_bonded_atoms_when_clean_eV": -0.3, "largest_move_of_a_slab_atom_Å": 0.35, "wavenumbers_cm-1": "73i 62 91 104 107 142 154 156 171 225 244 279 293 298 340 420 440 564 717 761 3433", "structure_Å": "Mo1 0.00 0.00 1.90; Cl2 1.62 -1.81 2.19; Cl3 -1.79 1.64 2.19; Cl4 -0.69 -0.68 4.04; N5 -2.18 -2.14 1.57; H6 -2.40 -2.35 2.55; O7 1.27 1.25 1.76; Mo(s) 1.43 1.41 -0.27; Mo(s) -1.55 -1.56 0.01; Mo(s) -1.50 1.36 -0.21; Mo(s) 1.37 -1.52 -0.21"}}, "run_times": ["a search for a fragment's poses with the learned potential PET-MAD (115 atoms): 1,369 s on 16 vCPUs (AMD EPYC).", "a search for a step's saddles with the learned potential PET-MAD (115 atoms): 2,801 s on 16 vCPUs (Intel Xeon).", "rev-vdW-DF2 search for a saddle and its ends in our DFT code, with the learned potential PET-MAD choosing the steps, 2 runs (115 atoms): 926 to 6,059 s each on 16 vCPUs (AMD EPYC, Intel Xeon).", "rev-vdW-DF2 relaxation of a slab in our DFT code (108 atoms): 56 s on 16 vCPUs (AMD EPYC).", "rev-vdW-DF2 single point on a slab in our DFT code, with a search for lower electronic states, 3 runs (108 to 115 atoms): 31 to 1,487 s each on 16 vCPUs (AMD EPYC, Intel Xeon).", "r²SCAN+rVV10 single point on a slab in our DFT code, with a search for lower electronic states, 2 runs (108 to 115 atoms): 227 to 489 s each on 16 vCPUs (AMD EPYC, Intel Xeon).", "optB88-vdW single point on a slab in our DFT code, with a search for lower electronic states, 2 runs (108 to 115 atoms): 49 to 95 s each on 16 vCPUs (AMD EPYC, Intel Xeon).", "RPBE single point on a slab in our DFT code, with a search for lower electronic states, 2 runs (108 to 115 atoms): 98 to 122 s each on 16 vCPUs (Intel Xeon).", "searches for saddles and their ends with a learned potential, and not DFT (115 atoms): 30 s on one shared H100.", "rev-vdW-DF2 force constants of an adsorbate by finite differences in our DFT code, 2 runs (115 atoms): 839 to 904 s each on 16 vCPUs (Intel Xeon)."]}